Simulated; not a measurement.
{"material": "amorphous Ti₆₁Pb₃₉ oxide", "nominal_atomic_percent": {"O": 61.69, "Pb": 14.94, "Ti": 23.37}, "how_its_cells_were_made": "The learned potential PET-MAD-S 1.6 cooled 6 melts of about 100 atoms (starting temperature 3100 to 3900 K) at 69 to 85 K/ps, with its pressure corrected to DFT's, to 45% of their starting temperature, and then to 300 K in a few ps. VASP, in r²SCAN+rVV10 without spin, then relaxed each glass's atoms and volume at 0 K. Springs kept the hot anions from pairing. So fast a quench leaves more disorder than a real glass has, and the composition may really crystallise or unmix.", "cell": "Number 1 of 6. One cell's values scatter about the glass's.", "atoms_in_the_cell": {"O": 61, "Pb": 15, "Ti": 23}, "structure": {"method": "A learned potential's quench, last relaxed in r²SCAN+rVV10 by our DFT code.", "cubic_cell_side_angstrom": 11.335, "positions_angstrom": {"O": [[6.11, 9.78, 2.18], [6.32, 8.63, 5.78], [7.33, 2.36, 10.43], [3.8, 7.51, 6.38], [3.21, 5.78, 8.56], [4.79, 3.15, 9.94], [4.64, 6.04, 10.92], [8.04, 6.13, 6.56], [4.66, 7.37, 2.1], [11.13, 10.33, 4.5], [1.73, 1.15, 7.0], [10.95, 7.45, 10.3], [9.74, 1.73, 0.44], [5.81, 8.28, 11.27], [2.21, 7.26, 0.4], [6.85, 6.99, 3.43], [0.49, 3.63, 6.51], [6.19, 1.54, 8.19], [10.53, 2.99, 8.9], [4.73, 1.99, 3.05], [0.2, 10.21, 7.16], [0.94, 0.4, 1.91], [7.26, 6.2, 0.85], [11.33, 6.23, 4.63], [3.31, 11.22, 2.62], [8.08, 3.42, 7.72], [2.08, 8.49, 9.0], [3.26, 2.39, 5.07], [7.22, 0.77, 2.64], [3.23, 4.72, 6.11], [10.04, 1.35, 6.63], [2.5, 0.98, 11.07], [7.9, 3.32, 1.88], [5.8, 5.82, 5.61], [6.6, 3.3, 5.09], [9.03, 0.8, 9.29], [10.0, 1.93, 3.34], [9.5, 4.27, 5.63], [9.53, 11.07, 2.15], [7.38, 10.41, 7.87], [7.43, 10.65, 10.98], [2.53, 10.06, 5.63], [8.0, 7.69, 9.9], [3.7, 9.61, 0.42], [9.39, 4.31, 11.05], [1.08, 1.17, 4.39], [6.92, 5.0, 9.75], [0.97, 9.89, 0.01], [5.27, 11.08, 4.56], [5.62, 7.04, 8.44], [9.81, 5.5, 2.36], [10.62, 6.89, 7.26], [2.26, 2.93, 2.41], [8.16, 10.33, 4.48], [5.32, 10.83, 9.68], [8.35, 8.61, 1.8], [5.61, 4.28, 7.56], [2.24, 4.38, 10.81], [9.06, 7.62, 4.83], [2.58, 3.25, 8.33], [5.25, 0.62, 0.81]], "Pb": [[10.51, 7.59, 2.96], [4.2, 8.96, 4.39], [0.97, 4.87, 8.82], [9.28, 9.62, 6.36], [11.26, 4.02, 3.97], [9.28, 9.32, 11.03], [5.13, 9.12, 7.74], [5.63, 2.86, 0.9], [3.73, 1.19, 9.0], [1.47, 8.08, 6.9], [9.37, 6.09, 9.19], [1.06, 2.67, 0.55], [4.59, 4.19, 4.17], [0.07, 0.51, 8.73], [6.88, 0.91, 5.72]], "Ti": [[7.93, 10.28, 2.76], [6.47, 3.32, 8.92], [9.17, 2.46, 10.24], [4.33, 5.91, 7.0], [3.73, 4.74, 9.96], [6.62, 7.69, 1.81], [9.97, 3.0, 7.06], [2.72, 1.58, 3.45], [9.91, 6.2, 5.81], [6.41, 6.73, 10.06], [2.22, 3.0, 6.57], [3.98, 7.65, 0.52], [8.78, 1.66, 2.05], [2.3, 10.89, 0.81], [5.21, 0.27, 2.8], [8.57, 4.91, 1.21], [7.11, 7.18, 5.22], [1.21, 8.24, 10.53], [7.1, 4.44, 6.37], [7.2, 0.22, 9.19], [1.15, 11.11, 5.81], [5.63, 10.32, 0.05], [11.07, 0.3, 3.25]]}}, "density": {"method": "The volume that VASP's r²SCAN+rVV10 gave after the learned potential's quench.", "known_error": "It was 4% from the measured density (root mean square) in 45 oxide glasses and dense films.", "g_per_cm3": 5.91}, "thermal_conductivity": {"method": "Calculated by the harmonic theory of Allen and Feldman, in r²SCAN+rVV10 without spin, by our plane-wave PAW DFT code. That relaxed the cell's atoms again at its volume, to 0.003 eV/Å, and found its force constants by perturbation theory, at 500 eV and Γ. They were interpolated to 4×4×4 wavevectors, with the long-ranged forces of the Born charges. A mode's diffusivity sums its couplings to the others by the heat flux, and we gave that sum's delta function a Gaussian's standard deviation of 1 meV, which is four spacings of the lower half of the modes. The modes have Bose–Einstein statistics, and the structure is frozen at every temperature. Anharmonicity, the long free paths of sound waves, any electrons' heat and a film's interfaces are left out.", "known_error": "It usually reads low, and it failed its check on films. For about 55 bulk oxide glasses at room temperature, it gave a median 0.8 of the measured value, and 0.65 to 1.1 for eight in ten. About a quarter of those were measured as diffusivities, which we multiplied by our own heat capacities. For 19 oxide and nitride films the median was 0.8 too, but that range was 0.5 to 1.6, and it predicted the changes between one laboratory's films no better than assuming none. In–Zn and In–Ga–Zn oxides read 0.45 to 0.75, and no oxide of Hf or Zr could be checked. Other temperatures are nearly unchecked, and the cold values can be much lower still, as Si₃N₄'s was at 100 K.", "cautions": ["Some of these results are doubtful; see the notes after them."], "at_300_k_w_per_m_k": 0.67, "along_x_y_and_z_at_300_k_w_per_m_k": [0.705, 0.65, 0.655], "by_temperature_w_per_m_k": {"100 K": 0.326, "150 K": 0.457, "200 K": 0.553, "250 K": 0.621, "300 K": 0.67, "400 K": 0.731, "500 K": 0.765, "600 K": 0.786}, "notes_on_the_results": {"cautions": ["In this cell, some interpolated modes away from Γ are imaginary, and are left out."]}}, "dielectric_response": {"method": "Perturbation theory in r²SCAN+rVV10 by our DFT code, on a shifted 2×2×2 mesh, with the ions' part from the harmonic modes at Γ. One soft mode can dominate that part in a cell.", "known_error": "These weren't themselves checked against measurements. In 356 oxide cells both constants were a median 2% above those of a method in VASP, whose static constant erred by about 25% against measured oxides. That one was 1.6 to 1.8 times too high for five of nine films with much La or Zr, and only 0.4 to 0.6 of the four highest measured constants, those of Nb₂O₅, SrTa₂O₆, LaLuO₃ and a bismuth borate.", "electronic_dielectric_constant": 5.01, "static_dielectric_constant": 31.8, "mean_born_charges_e": {"O": -2.59, "Pb": 3.28, "Ti": 4.73}}, "run_times": ["r²SCAN+rVV10 relaxation, perturbation theory with a field and Allen–Feldman sums in our DFT code (99 atoms): 654 s on 16 vCPUs (AMD EPYC)."]}